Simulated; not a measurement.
{"formula": "MgZnPdO4", "space_group": "Imma", "property": "electronic permittivity and Born charges", "method": {"name": "HSE06 perturbation theory, with the ions held, on the structure from r²SCAN", "program": "dft", "known_error": "In our tests of HSE06 on 19 crystals without moments, the electronic permittivity was typically 2% from the measured one, and at worst 35% too low."}, "notes": ["The indices and the reflectance, at normal incidence, hold well below the gap and above the vibrations, and the polarisability is by Clausius and Mossotti's relation. A single permittivity is a mean over directions, and the single index and the reflectance follow from the mean electronic permittivity. The principal indices are listed lowest first, and the birefringence is their spread.", "Tensors have x along a and y in the plane of a and b, and a Born tensor is that of the atom at its site's listed position, with a row for each direction of the field. An element's sites are numbered in the structure's order.", "The structure's stability wasn't tested in HSE06.", "The remaining notes are on the crystal's structure and ground state.", "The gap of an oxide of Zn, Cd, In or tetravalent Sn in r²SCAN is often half the real one."], "caution": "Some of these results are doubtful; see the notes after them.", "values": {"electronic_permittivity": 5.15, "refractive_index": 2.27, "principal_refractive_indices": [2.053, 2.245, 2.491], "birefringence": 0.438, "reflectance_below_the_gap": 0.151, "electronic_polarisability_Å3_per_formula_unit": 10.5, "electronic_permittivity_tensor": [[4.21, 0, 0], [0, 6.21, 0], [0, 0, 5.04]], "born_charges_e": [{"site": "Mg", "mean": 1.95, "tensor": [[1.98, 0, 0.81], [0, 2.0, 0], [1.35, 0, 1.86]]}, {"site": "Zn", "mean": 2.38, "tensor": [[2.8, 0, 0], [0, 1.79, 0], [0, 0, 2.53]]}, {"site": "Pd", "mean": 2.95, "tensor": [[1.49, 0, 0], [0, 4.82, 0], [0, 0.05, 2.53]]}, {"site": "O1", "mean": -1.74, "tensor": [[-1.21, 0, 0], [0, -1.49, 0.15], [0, 0.16, -2.52]]}, {"site": "O2", "mean": -1.9, "tensor": [[-1.93, 0, 0.18], [0, -2.82, 0], [0.24, 0, -0.94]]}]}, "structure": {"cell": {"a": 5.909, "b": 6.044, "c": 8.466}, "sites": [["Mg", "4c", 0.25, 0.25, 0.25], ["Zn", "4e", 0, 0.25, 0.6468], ["Pd", "4a", 0, 0, 0], ["O", "8h", 0, 0.0209, 0.2368], ["O", "8i", 0.2274, 0.25, 0.0026]], "relaxed_in": "r²SCAN", "starting_structure": "a calculated one from the Alexandria database"}, "ground_state": {"method": "r²SCAN", "program": "dft", "energy_above_hull_meV_per_atom": 0, "magnetic_order": "none"}, "notes_on_the_results": {"notes": ["Where the gap without exact exchange is narrow or closed, as it is here, HSE06's electronic permittivity can be far off."]}, "run_times": {"this_property": ["HSE06 single point (14 atoms, 4×4×4 k-mesh): 15 s on 16 vCPUs (Intel Xeon).", "HSE06 DFPT permittivity and Born charges with their ground state (14 atoms, 4×4×4 k-mesh, further k-points of its own for the field's response): 1.7 min on 16 vCPUs (Intel Xeon).", "Together these used 31 vCPU-minutes."]}}